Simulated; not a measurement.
{"step": "CHCHCCCH* → CHCHCCC* + H*", "face": "NiSi(111)", "about": "Part of a network of reactions for the thermal atomic layer deposition of NiSi on itself. The slab was cut from the crystal at rev-vdW-DF2's lattice (a = 5.156, b = 3.364, c = 5.600 Å), and is 8.2 Å thick, with its lowest 57% of atoms held and Ni and Si outermost. In rev-vdW-DF2 it had the lowest surface energy, by only 1 to 3%, of 39 endings of 9 low-index faces that aren't polar, each in its smallest cell, at chemical potentials midway between those of the film's equilibria with its two neighbouring solids. In rev-vdW-DF2's tests of this slab with Cl, CO and an adatom, a finer k-mesh than the energies' moved an energy of adsorption by up to 0.01 eV (0.8%), a wider cell (where the site was the same) by 0.009 eV (0.7%), and more held layers by 0.03 eV (2.3%), where the percentages are of those energies' mean size.", "method": "Plane-wave PAW DFT in our DFT code. rev-vdW-DF2 made the structures and vibrations, from starts that learned potentials proposed, and r²SCAN+rVV10, optB88-vdW and RPBE are single points on those structures. optB88-vdW is close kin to rev-vdW-DF2, so their agreement shows little, and RPBE has no dispersion, so it binds large fragments too weakly. A star marks what is adsorbed. Each fragment is alone in its cell on a clean face, where a film that grows is crowded and rough. Energies are electronic, with no zero-point energy unless they say so. The slab is Ni42Si48, with its lowest 51 atoms held, in a cell of 1.16 nm² by 25 Å, with a dipole correction. Its k-mesh is 2×2 shifted for structures and 3×3 shifted for energies, which are extrapolated from a Gaussian smearing of 0.2 eV. Each energy had a search for lower electronic states. rev-vdW-DF2's also tested for a magnet, and the other methods have spin only where it found one. Wavenumbers are with the slab held still, so by the reduced mass the stretch of a bond to one of its atoms is too low, by up to about half where that atom is much the lighter. Reactants and products are each at their lowest found, and apart, from runs that aren't among those timed here. Atoms count as bonded within 1.22 times the sum of their covalent radii plus 0.1 Å, and hollows of different stacking aren't told apart.", "search": "The learned potential PET-MAD began 18 scans and 40 guesses with the bonds half made, and refined the lowest, which it also tried at 24 other places. Another learned potential climbed from 32 copies of the lowest tops. DFT tried 3 of the lowest paths, and a lower one may exist. Moves between sites and conformers are taken to be faster than the step. One calculator jumped between all these structures, which is the likely cause of any warning on its trajectory's energy.", "known_errors": ["Against 15 barriers of small molecules on Ru, Rh, Ir and NiAl, derived from measurements (three are those of functionals that match molecular beams, one of them RPBE), the mean absolute error was 0.41 eV (46% of the mean size) in rev-vdW-DF2, 0.50 (55%) in r²SCAN+rVV10, 0.35 (39%) in optB88-vdW and 0.16 (18%) in RPBE. On average rev-vdW-DF2 put the 7 from the gas 0.56 eV (77%) too low, the 5 splittings on the surface 0.29 eV (31%) too low and the 3 recombinations 0.28 eV (22%) too high. In rev-vdW-DF2, 29 differences between them of over 0.2 eV (0.87 on average) were 58% off, and 86% had the right sign. So rev-vdW-DF2 missed our pass mark (0.2 eV and 25%, with differences under 50% off and 85% right in sign). RPBE met it. Trends between faces are barely tested. No measured case had a halogen, a precursor or a large ligand, or was on Mo or a silicide.", "A random 162 steps were searched again on PET-MAD alone, about three times as hard and from another seed. In rev-vdW-DF2 its top was over 0.1 eV lower (about 14% of a typical barrier) in 24, and that much higher in 11. Only 10 of the lower ones were converged saddles that lead to the products, and those were at most 0.5 eV lower.", "As a test of the program alone, VASP made r²SCAN+rVV10 single points on the same structures for 1099 steps of smaller fragments without spin. Its barriers differed from our DFT code's by a mean 0.004 eV (0.6% of their mean size), and by at most 0.03."], "outcome": "The top is a saddle that was converged on DFT's forces, with a negative curvature along its mode. DFT relaxations from its two sides gave the structures before and after it. Those could stop at 0.05 eV/Å, so either may be a shelf and no true minimum.", "top_above_the_reactants_eV": {"rev-vdW-DF2": 1.98, "r²SCAN+rVV10": 1.97, "optB88-vdW": 2.0, "RPBE": 2.01, "range": "0.04 eV, 2% of their mean size (0.03 eV without RPBE)"}, "reaction_energy_eV": {"rev-vdW-DF2": 0.51, "r²SCAN+rVV10": 0.42, "optB88-vdW": 0.5, "RPBE": 0.59, "range": "0.17 eV, 34% of their mean size (0.09 eV without RPBE)", "signs": "agree"}, "rates": {"about": "By transition-state theory, at kT/h over the highest in free energy of the top and the two sides, with no tunnelling, diffusion or count of equivalent paths. Where two fragments meet, a constant is per site, and is to be multiplied by both coverages. The adsorbate's atoms vibrate harmonically on a rigid slab, with imaginary modes and those under 50 cm⁻¹ raised to that, which understates the entropy of what is loosely bound.", "°C": [200, 300, 400], "forward": {"rev-vdW-DF2_zero_point_change_to_the_top_eV": -0.15, "rev-vdW-DF2_prefactor_over_the_top_at_300_°C_per_s": "2.0e+13", "log10_rate_constant_per_s": {"rev-vdW-DF2": [-6.2, -2.8, -0.3], "r²SCAN+rVV10": [-6.2, -2.7, -0.2], "optB88-vdW": [-6.5, -3.0, -0.5], "RPBE": [-6.6, -3.0, -0.5], "range": [0.4, 0.3, 0.3], "range_without_RPBE": [0.3, 0.3, 0.3]}}, "backward": {"rev-vdW-DF2_zero_point_change_to_the_top_eV": -0.08, "rev-vdW-DF2_prefactor_over_the_top_at_300_°C_per_s": "2.5e+13", "log10_rate_constant_per_s": {"rev-vdW-DF2": [-1.5, 1.2, 3.1], "r²SCAN+rVV10": [-2.4, 0.4, 2.4], "optB88-vdW": [-1.8, 0.9, 2.9], "RPBE": [-1.0, 1.6, 3.4], "range": [1.4, 1.2, 1.0], "range_without_RPBE": [0.9, 0.8, 0.7]}}}, "in_rev-vdW-DF2": {"apart": {"CHCHCCCH*": "C to 1 Ni and 1 Si (×2); C to 2 Si; C to 1 Si", "CHCHCCC*": "C to 2 Si; C to 1 Ni and 1 Si (×3)", "H*": "H to 1 Si"}, "along_the_path": {"before": {"eV_against_the_top_on_the_structures_mesh": -1.07, "parting_C1–H2_Å": 1.1, "bonded": "C to 1 Ni and 1 Si; C to 1 Ni; C to 1 Si (×2)"}, "top": {"eV_against_the_top_on_the_structures_mesh": 0.0, "parting_C1–H2_Å": 1.49, "bonded": "C to 1 Ni and 2 Si; H to 1 Si; C to 1 Ni and 1 Si; C to 2 Si; C to 1 Si"}, "after": {"eV_against_the_top_on_the_structures_mesh": -1.24, "parting_C1–H2_Å": 2.73, "bonded": "C to 1 Ni and 2 Si; H to 1 Si; C to 1 Ni and 1 Si; C to 2 Si; C to 1 Si"}}, "at_the_top": {"bonds_to_the_slab_Å": {"C1–Si(s)": [1.88, 2.25], "C1–Ni(s)": [2.06], "H2–Si(s)": [1.65], "C3–Ni(s)": [2.05], "C3–Si(s)": [2.4], "C4–Si(s)": [1.97, 2.02], "C7–Si(s)": [1.87]}, "own_bonds_Å": {"C1–C3": 1.32, "C3–C4": 1.44, "C4–C5": 1.48, "C5–H6": 1.1, "C5–C7": 1.36, "C7–H8": 1.09}, "bader_charge_e": -3.03, "bader_charges_e": {"C1": -0.9, "H2": -0.25, "C3": -0.25, "C4": -0.97, "C5": -0.01, "H6": 0.05, "C7": -0.74, "H8": 0.04}, "work_function_eV": {"clean": 4.92, "with_it": 4.58}, "d_band_centre_of_the_bonded_atoms_when_clean_eV": -1.9, "largest_move_of_a_slab_atom_Å": 0.7, "wavenumbers_cm-1": "1270i 124 224 294 314 358 373 405 458 491 544 616 690 779 888 918 1105 1159 1292 1471 1531 1607 3022 3060", "structure_Å": "C1 0.00 0.00 0.75; H2 -1.28 -0.24 1.46; C3 0.80 1.01 1.03; C4 2.18 1.38 0.96; C5 2.97 2.03 2.03; H6 2.58 1.94 3.05; C7 4.13 2.70 1.79; H8 4.68 3.12 2.64; Si(s) 0.31 -1.47 -0.38; Ni(s) -0.54 1.61 -0.41; Si(s) -2.12 -0.19 0.04; Si(s) 1.71 2.67 -0.45; Si(s) 3.26 0.16 -0.23; Si(s) 4.79 2.94 0.06"}}, "run_times": ["a search for a fragment's poses with the learned potential PET-MAD (98 atoms): 1,021 s on 16 vCPUs (AMD EPYC).", "a search for a step's saddles with the learned potential PET-MAD (98 atoms): 1,203 s on 16 vCPUs (AMD EPYC).", "rev-vdW-DF2 search for a saddle and its ends in our DFT code, with the learned potential PET-MAD choosing the steps (98 atoms): 1,116 s on 16 vCPUs (AMD EPYC).", "rev-vdW-DF2 relaxation of a slab in our DFT code (90 atoms): 40 s on 16 vCPUs (AMD EPYC).", "rev-vdW-DF2 single point on a slab in our DFT code, with a search for lower electronic states, 3 runs (90 to 98 atoms): 27 to 423 s each on 16 vCPUs (AMD EPYC).", "r²SCAN+rVV10 single point on a slab in our DFT code, with a search for lower electronic states, 2 runs (90 to 98 atoms): 126 to 156 s each on 16 vCPUs (AMD EPYC).", "optB88-vdW single point on a slab in our DFT code, with a search for lower electronic states, 2 runs (90 to 98 atoms): 44 to 84 s each on 16 vCPUs (AMD EPYC).", "RPBE single point on a slab in our DFT code, with a search for lower electronic states, 2 runs (90 to 98 atoms): 29 to 77 s each on 16 vCPUs (AMD EPYC).", "searches for saddles and their ends with a learned potential, and not DFT (98 atoms): 24 s on one shared H100.", "rev-vdW-DF2 force constants of an adsorbate by finite differences in our DFT code, 2 runs (98 atoms): 494 to 564 s each on 16 vCPUs (AMD EPYC)."]}